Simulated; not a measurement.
{"formula": "RhAl", "space_group": "Pm-3m", "property": "relaxed structure and ground state", "method": {"name": "B3LYP", "program": "dft", "in_general": "The crystal is relaxed with density functional theory in a plane-wave PAW code, using B3LYP, a hybrid functional that was fitted to molecules, with a fifth of exact exchange, with spin. DFT starts from a learned potential's guess (PET-MAD or PET-OMat) where that lies near the starting structure, and from the starting structure too where the guess goes far. A few collinear magnetic orders are tried wherever a moment survives, and the relaxation keeps the starting symmetry unless such an order lowers it. All this is at 0 K, for perfectly ordered crystals, without zero-point energy, spin–orbit coupling, a Hubbard U or long-range dispersion forces. Here r²SCAN relaxes each crystal first and searches its magnetic orders. B3LYP then relaxes it again on a coarser k-mesh, and its energy is corrected to the usual mesh by the change that r²SCAN shows between the two. In HSE06, where we tested it, that leaves an error of about 2 meV per atom in an insulator, and up to 20 in a metal. Where both functionals give a crystal no moments and a gap of over 0.15 eV, and r²SCAN shows that the coarser mesh displaces its structure, that is corrected in the same way."}, "notes": ["B3LYP began from r²SCAN's result, and ran on a coarser k-mesh. Its energy is corrected to the usual mesh by the change that r²SCAN shows between the two, which in a metal leaves it uncertain by 5 to 20 meV per atom."], "values": {"volume_Å3_per_atom": 13.51, "density_g_per_cm3": 7.98, "formation_energy_eV_per_atom": -1.355, "band_gap_eV": 0.0, "magnetic_order": "none"}, "structure": {"cell": {"a": 3.001}, "sites": [["Rh", "1a", 0, 0, 0], ["Al", "1b", 0.5, 0.5, 0.5]], "relaxed_in": "B3LYP", "starting_structure": "a calculated one from the Materials Project", "before_relaxation": {"space_group": "Pm-3m", "cell": {"a": 2.977}, "sites": [["Rh", "1a", 0, 0, 0], ["Al", "1b", 0.5, 0.5, 0.5]]}}, "notes_on_the_results": {"notes": ["Relaxed RhAl: space group Pm-3m, 2 atoms in the primitive cell, 13.51 Å³ per atom, 7.98 g/cm³", "Neighbours: Rh has 8 Al at 2.60 Å and 6 Rh at 3.00 Å. Al has 8 Rh at 2.60 Å and 6 Al at 3.00 Å.", "Formation energy: −1.355 eV per atom, from fcc Rh (space group Fm-3m) and fcc Al (space group Fm-3m).", "Magnetism: no moments. No lower state with moments came from a search in r²SCAN, or from a start with high spins in B3LYP.", "r²SCAN had relaxed the crystal to 13.20 Å³ per atom.", "Band gap (B3LYP): none, so it is a metal."]}, "run_times": {"this_calculation": ["r²SCAN single point, 6 runs (2 atoms): from 2 s (2,048 k-points, light settings) to 18 s (8,788 k-points) on 4 vCPUs, summing to 43 s.", "r²SCAN relaxation, 2 runs (2 atoms): 4 s (8,788 k-points, 4 steps) and 5 s (3,456 k-points, 5 steps) on 4 vCPUs.", "B3LYP single point, 3 runs (2 atoms, 13×13×13 k-mesh): from 36 s to 59 s (spin-polarised) on 16 vCPUs (AMD EPYC), summing to 2.4 min.", "B3LYP relaxation (2 atoms, 13×13×13 k-mesh, 4 steps): 99 s on 16 vCPUs (AMD EPYC).", "Together these used 68 vCPU-minutes."]}}